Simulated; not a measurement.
{"formula": "KBN2H6", "space_group": "P2_1", "property": "orbital make-up of the electronic states", "method": {"name": "r²SCAN+rVV10, with Löwdin's projections of the states", "program": "our DFT code", "known_error": "In our tests on 61 crystals, our DFT code and VASP agreed within 0.05 eV on a centre and 1 point on a share nine times in ten, but another choice of orbitals often changes a share by 10 to 60% of itself, and typically moves a centre by 0.1 eV, or by 0.3 for an early metal's d and 0.7 for a metal's p."}, "notes": ["Our DFT code projects the states on free atoms' orbitals, made orthogonal by Löwdin's method, and our own script averages over energy, so counts and shares are approximate.", "A shell's centre is the mean energy of the middle 80% of its filled states, over all its element's atoms, and its marks are the means around their 10% and 90% points. Its count includes its share of the bonds, so a formally empty shell has one too.", "What a shell has below the lowest energy that is counted, as in the 2s bands of N, O and F, is left out, so its count can be short.", "Energies are from the valence-band top, and states are counted down to −12 eV, or −17 for K 3p. A shell may have gaps between its marks, so its centre is a mean and needn't be a level. Weight in a distant band can pull a mark far out, and the centre too.", "The shares of the highest filled and the lowest empty state are means over any states that are degenerate with them. Those within 0.3 eV can differ, since a flatter band nearby can outweigh that state.", "The remaining notes are on the crystal's structure and ground state.", "The gap in r²SCAN+rVV10 is typically 20 to 30% too narrow, by our tests."], "caution": "Some of these results are doubtful; see the notes after them.", "values": {"filled_shells": {"K 3p": {"electrons_per_atom": 6.0, "centre_eV": -12.64, "lower_mark_eV": -12.7, "upper_mark_eV": -12.5}, "B 2p": {"electrons_per_atom": 2.4, "centre_eV": -2.9, "lower_mark_eV": -4.9, "upper_mark_eV": -1.5}, "N 2p": {"electrons_per_atom": 3.8, "centre_eV": -4.35, "lower_mark_eV": -7.9, "upper_mark_eV": -0.4}, "H 1s": {"electrons_per_atom": 0.7, "centre_eV": -4.35, "lower_mark_eV": -8.0, "upper_mark_eV": -0.9}}, "shares_within_0.3_eV_of_the_valence_band_top_percent": {"N 2p": 64, "H 1s": 23, "B 2p": 6, "the rest": 7}, "shares_within_0.3_eV_of_the_conduction_band_bottom_percent": {"H 1s": 18, "B 2p": 10, "N 2p": 7, "the rest": 66}, "shares_of_the_highest_filled_state_percent": {"N 2p": 65, "H 1s": 22, "B 2p": 6, "the rest": 7}, "shares_of_the_lowest_empty_state_percent": {"H 1s": 16, "B 2p": 9, "N 2p": 6, "the rest": 69}}, "structure": {"cell": {"a": 5.607, "b": 6.34, "c": 5.451, "beta": 109.53}, "sites": [["K", "2a", 0.23, 0, 0.1297], ["B", "2a", 0.3913, 0.5028, 0.2089], ["N", "2a", 0.0598, 0.6345, 0.3695], ["N", "2a", 0.1866, 0.446, 0.3259], ["H", "2a", 0.1036, 0.0911, 0.6015], ["H", "2a", 0.1679, 0.7065, 0.5377], ["H", "2a", 0.26, 0.3681, 0.4984], ["H", "2a", 0.2959, 0.5616, -0.0193], ["H", "2a", 0.4743, 0.8484, 0.7847], ["H", "2a", 0.4688, 0.1484, 0.6714]], "relaxed_in": "r²SCAN+rVV10", "starting_structure": "a calculated one from the Materials Cloud three-dimensional crystals database, as copied in the data set Massive Atomic Diversity"}, "ground_state": {"method": "r²SCAN+rVV10", "program": "our DFT code", "energy_above_hull_meV_per_atom": 211, "magnetic_order": "none"}, "notes_on_the_results": {"notes": ["The highest energy at which K 3p holds most of the states is −12.53 eV, and the next band begins 4.00 eV above that.", "The rest of the states lies in shells that aren't named, such as most elements' outer s, or in no orbital, as between the atoms. At the conduction-band bottom it is so large that the named shells are a poor description. Most metals' empty p shells aren't projected on, so their neighbours' counts and shares take in part of that weight.", "The remaining notes are on the crystal's structure and ground state.", "The crystal's relaxation moved far from the starting structure.", "The crystal's strongest bonds, judged by their lengths, formed layers before its relaxation, and now form a three-dimensional network."]}, "run_times": {"this_property": ["Our DFT code, r²SCAN+rVV10 single point with density of states (20 atoms, 100 k-points, 1,089-point k-mesh for the density of states): 29 s on 16 vCPUs (AMD EPYC)."]}}